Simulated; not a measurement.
{"formula": "MgMo3S4", "space_group": "P-1", "property": "Seebeck coefficient against doping and temperature", "of": {"carriers": "electrons"}, "method": {"name": "Boltzmann equation at a constant relaxation time, on r²SCAN's bands with spin–orbit coupling", "program": "The DFT code and BoltzTraP2 26.3.1", "known_error": "In our only tests with gaps over 1 eV in r²SCAN, on three oxides and TiCoSb, whose gaps reach 2.2 eV, it fell short of all 14 measured coefficients, typically by a third."}, "notes": ["BoltzTraP2 interpolated the bands from 440 k-points that symmetry leaves distinct, and misses further points near the edges by about 2 meV.", "Each mass is that of one parabolic band with as many electrons and the same conductivity or Seebeck coefficient. Those are of the electrons alone, and count the undoped crystal's own among them.", "The values without an axis are for grains of all orientations side by side. In so low a symmetry the axes are the conductivity's principal ones, which are found anew at each doping and temperature.", "While one sign of carrier conducts, the coefficient depends on how the relaxation time changes with energy, and not on its length. The second set of values has scattering in proportion to the density of states, which in doped crystals missed measurements by more, nearly always falling short, and sometimes had the wrong sign.", "The highest power factor is sought among the dopings of 10¹⁷ to 10²¹ per cm³ that give the coefficient the carriers' own sign, and leave the Fermi level within 0.5 eV of the gap.", "Doping only moves the Fermi level in the static crystal's bands, which is crude at 10²¹ per cm³. Phonon drag and polarons are left out, and whether the crystal can be so doped or so heated isn't calculated.", "The remaining notes are on the crystal's structure and ground state.", "The gap in r²SCAN is typically 20 to 30% too narrow, by our tests."], "caution": "Some of these results are doubtful; see the notes after them.", "structure": {"cell": {"a": 6.571, "b": 6.627, "c": 6.691, "alpha": 100.07, "beta": 90.94, "gamma": 98.09}, "sites": [["Mg", "2i", 0.0167, 0.209, 0.3973], ["Mo", "2i", 0.2306, 0.4043, 0.0438], ["Mo", "2i", 0.4164, 0.5313, 0.7359], ["Mo", "2i", 0.4589, 0.7718, 0.1039], ["S", "2i", 0.1441, 0.7061, 0.902], ["S", "2i", 0.2028, 0.1731, 0.7101], ["S", "2i", 0.2688, 0.6232, 0.3872], ["S", "2i", 0.364, 0.1384, 0.2106]], "relaxed_in": "r²SCAN", "starting_structure": "a calculated one from the Alexandria database"}, "values": {"net_doping_per_cm3": [1e+18, 1e+19, 1e+20, 1e+21], "seebeck_coefficient_microvolt_per_K": {"300 K": [-610, -414, -229, -77], "600 K": [-704, -506, -309, -122], "900 K": [-719, -548, -351, -157]}, "seebeck_coefficient_with_scattering_by_density_of_states_microvolt_per_K": {"300 K": [-505, -309, -135, -26], "600 K": [-624, -426, -233, -67], "900 K": [-666, -486, -290, -104]}, "seebeck_coefficient_by_axis_microvolt_per_K": {"best conducting": {"300 K": [-606, -409, -226, -77], "600 K": [-703, -505, -309, -124], "900 K": [-724, -548, -350, -156]}, "second": {"300 K": [-613, -416, -232, -75], "600 K": [-702, -504, -307, -116], "900 K": [-722, -544, -346, -151]}, "third": {"300 K": [-616, -418, -231, -81], "600 K": [-709, -510, -314, -130], "900 K": [-704, -559, -362, -172]}}, "conductivity_over_relaxation_time_1e18_per_ohm_m_s": {"300 K": [0.03, 0.3, 2.9, 22], "600 K": [0.021, 0.21, 2.0, 16], "900 K": [0.015, 0.15, 1.4, 12]}, "conductivity_over_relaxation_time_by_axis_1e18_per_ohm_m_s": {"best conducting": {"300 K": [0.04, 0.4, 3.8, 28], "600 K": [0.027, 0.27, 2.6, 21], "900 K": [0.02, 0.19, 1.9, 15]}, "second": {"300 K": [0.035, 0.35, 3.4, 26], "600 K": [0.025, 0.25, 2.4, 19], "900 K": [0.018, 0.17, 1.7, 14]}, "third": {"300 K": [0.015, 0.15, 1.5, 11], "600 K": [0.011, 0.11, 1.1, 8.6], "900 K": [0.0085, 0.08, 0.79, 6.7]}}, "undoped_seebeck_coefficient_microvolt_per_K": {"900 K": -283}, "undoped_seebeck_coefficient_with_scattering_by_density_of_states_microvolt_per_K": {"900 K": -392}, "undoped_seebeck_coefficient_by_axis_microvolt_per_K": {"best conducting": {"900 K": -331}, "second": {"900 K": -403}, "third": {"900 K": -30}}, "undoped_conductivity_over_relaxation_time_1e18_per_ohm_m_s": {"900 K": 0.0038}, "undoped_conductivity_over_relaxation_time_by_axis_1e18_per_ohm_m_s": {"best conducting": {"900 K": 0.0046}, "second": {"900 K": 0.004}, "third": {"900 K": 0.0027}}, "undoped_carriers_of_each_sign_per_cm3": {"900 K": 1.7e+17}, "fermi_level_above_the_conduction_band_bottom_eV": {"300 K": [-0.11, -0.05, 0.02, 0.12], "600 K": [-0.3, -0.18, -0.06, 0.09], "900 K": [-0.51, -0.33, -0.15, 0.04]}, "conductivity_mass_in_electron_masses": {"300 K": [0.93, 0.94, 0.97, 1.3], "600 K": [1.3, 1.4, 1.4, 1.8], "900 K": [1.9, 1.9, 2.0, 2.4]}, "seebeck_mass_in_electron_masses": {"300 K": [2.5, 2.5, 2.7, 2.7], "600 K": [2.5, 2.5, 2.5, 2.3], "900 K": [2.4, 2.4, 2.4, 2.2]}, "highest_power_factor_over_relaxation_time_1e10_W_per_m_K2_s": {"300 K": 19, "600 K": 28, "900 K": 31}, "doping_at_that_power_factor_per_cm3": {"300 K": 3e+20, "600 K": 5e+20, "900 K": 7e+20}, "seebeck_coefficient_at_that_power_factor_microvolt_per_K": {"300 K": -147, "600 K": -183, "900 K": -192}, "gap_of_these_bands_eV": 1.33}, "ground_state": {"method": "r²SCAN", "program": "dft", "energy_above_hull_meV_per_atom": 0, "magnetic_order": "none"}, "notes_on_the_results": {"notes": ["The undoped crystal's own electrons and holes change the coefficient by 10 μV/K or more up to 10¹⁸ per cm³ at 900 K, and the second set's often at heavier doping and lower temperature too. Those values hang on the gap, and on giving electrons and holes the same relaxation time. r²SCAN usually makes a gap too narrow. HSE06 gives these bands a gap of 1.89 eV.", "The bands have a gap of 1.33 eV, against a gap of 1.34 eV without spin–orbit coupling.", "Within 0.3 eV of their bottom, the conduction bands have minima at a point near k = (−0.15, 0.22, 0.47) (2 valleys), at a point near k = (0.25, 0.45, −0.18) (2 valleys, 0.03 eV higher), at a point near k = (0.22, 0.52, −0.38) (2 valleys, 0.26 eV higher), at the zone-boundary point k = (0.5, 0, 0) (one valley, 0.28 eV higher) and further off at other points. Here k is in the reciprocal axes of the conventional cell. Valleys with a barrier of under 15 meV between them count as one.", "The undoped values hang on the gap, and the coefficient above all on the assumption that electrons and holes have the same relaxation time. At 300 and 600 K the gap is too wide for the sums to give them."]}, "run_times": {"this_property": ["r²SCAN+SOC single point with band energies, 4 runs (16 atoms, 36 k-points): from 45 s (bands at 103 k-points) to 87 s (bands at 151 k-points) on 16 vCPUs (Intel Xeon), summing to 4.6 min.", "BoltzTraP2, band interpolation and Boltzmann transport (16 atoms, 16 bands, 440 irreducible k-points): 5 s on 4 vCPUs (AMD EPYC).", "BoltzTraP2, band interpolation and search for valleys (16 atoms, 16 bands, 440 irreducible k-points): 3 s on 4 vCPUs (AMD EPYC).", "Together these used 74 vCPU-minutes."]}}